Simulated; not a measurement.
{"formula": "BiCrTe2", "space_group": "R-3m", "property": "magnetic moments under pressure", "method": {"name": "r²SCAN+rVV10, from cells of slightly less and more volume with the shape and atoms relaxed, at 0 K", "program": "dft", "known_error": "In our tests of r²SCAN on three strongly magnetic metals, the net moment's fall with pressure was within 12% of the measured one in two of them, but three times too small in YFe₂, and in 29 crystals whose d ln m/d ln V was 1 or more, another meta-GGA found no magnetic order in half, and typically differed by a factor of two in the rest."}, "notes": ["The values leave out spin–orbit coupling.", "The remaining notes are on the crystal's structure and ground state.", "r²SCAN+rVV10 can give a metal moments that are too large, or that the real one lacks, and can choose the wrong order."], "caution": "The crystal's structure or ground state is in some doubt; see the notes after the results.", "values": {"log_moment_slope_with_log_volume": 0.61, "hydrostatic_bulk_modulus_GPa": 47.0}, "structure": {"cell": {"a": 3.83, "c": 27.826}, "sites": [["Bi", "3a", 0, 0, 0], ["Cr", "3b", 0, 0, 0.5], ["Te", "6c", 0, 0, 0.1114]], "relaxed_in": "r²SCAN+rVV10", "starting_structure": "a calculated one from the Alexandria database"}, "ground_state": {"method": "r²SCAN+rVV10", "program": "dft", "energy_above_hull_meV_per_atom": 106, "magnetic_order": "antiferromagnetic", "kind_of_order_is_decided_in_this_method": false}, "notes_on_the_results": {"notes": ["With 2% less and more volume (steps of 0.02 in ln V), and the shape and atoms relaxed, in the same magnetic order, the pressure changes by +0.98 and −0.90 GPa, which is a bulk modulus of 47.0 GPa. Each 1% of volume changes a by 0.44% and c by 0.12%.", "The integral of the spin density's size, which is 0.96 μB per atom, changes by −1.29% when squeezed and by +1.16% when stretched, so d ln m/d ln V is 0.61.", "The remaining notes are on the crystal's structure and ground state.", "The magnetic order is undecided, since the lowest states are too close to rank with confidence."]}, "run_times": {"this_property": ["r²SCAN+rVV10 relaxation in a fixed cell, 5 runs (16 atoms, 196 k-points, spin-polarised): from 35 s (2 steps) to 97 s (3 steps) on 16 vCPUs (Intel Xeon), summing to 5.1 min."]}}